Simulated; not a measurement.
{"step": "Ni(CH3N(CH3)CH2C(CH3)O)* → Ni* + CH3N(CH3)CH2C(CH3)O*", "face": "NiSi(010)", "about": "Part of a network of reactions for the thermal atomic layer deposition of NiSi on itself. The slab was cut from the crystal at rev-vdW-DF2's lattice (a = 5.156, b = 3.364, c = 5.600 Å), and is 6.7 Å thick, with its lowest 40% of atoms held and Ni and Si outermost. In rev-vdW-DF2 its surface energy is 16% above that of the lowest face that was tried, (111), at chemical potentials midway between those of the film's equilibria with its two neighbouring solids. In rev-vdW-DF2's tests of this slab with Cl, CO and an adatom, a finer k-mesh than the energies' moved an energy of adsorption by up to 0.01 eV (0.9%), a wider cell (where the site was the same) by 0.05 eV (3.9%), and more held layers by 0.03 eV (2.3%), where the percentages are of those energies' mean size. Large adsorbates in the wide cell also shift the top atoms sideways, by up to 0.5 Å, which those tests don't cover. ", "method": "Plane-wave PAW DFT in our DFT code. rev-vdW-DF2 made the structures and vibrations, from starts that learned potentials proposed, and r²SCAN+rVV10, optB88-vdW and RPBE are single points on those structures. optB88-vdW is close kin to rev-vdW-DF2, so their agreement shows little, and RPBE has no dispersion, so it binds large fragments too weakly. A star marks what is adsorbed. Each fragment is alone in its cell on a clean face, where a film that grows is crowded and rough. Energies are electronic, with no zero-point energy unless they say so. The slab is Ni40Si40, with its lowest 32 atoms held, in a cell of 1.16 nm² by 25 Å, with a dipole correction. Its k-mesh is 2×2 shifted for structures and 3×3 shifted for energies, which are extrapolated from a Gaussian smearing of 0.2 eV. Each energy had a search for lower electronic states. rev-vdW-DF2's also tested for a magnet, and the other methods have spin only where it found one. Wavenumbers are with the slab held still, so by the reduced mass the stretch of a bond to one of its atoms is too low, by up to about half where that atom is much the lighter. Reactants and products are each at their lowest found, and apart, from runs that aren't among those timed here. Atoms count as bonded within 1.22 times the sum of their covalent radii plus 0.1 Å, and hollows of different stacking aren't told apart.", "search": "The learned potential PET-MAD began 32 scans, and refined the lowest, which it also tried at 24 other places. Another learned potential climbed from 32 copies of the lowest tops. DFT tried 2 of the lowest paths, and a lower one may exist. Moves between sites and conformers are taken to be faster than the step. One calculator jumped between all these structures, which is the likely cause of any warning on its trajectory's energy.", "known_errors": ["Against 15 barriers of small molecules on Ru, Rh, Ir and NiAl, derived from measurements (three are those of functionals that match molecular beams, one of them RPBE), the mean absolute error was 0.41 eV (46% of the mean size) in rev-vdW-DF2, 0.50 (55%) in r²SCAN+rVV10, 0.35 (39%) in optB88-vdW and 0.16 (18%) in RPBE. On average rev-vdW-DF2 put the 7 from the gas 0.56 eV (77%) too low, the 5 splittings on the surface 0.29 eV (31%) too low and the 3 recombinations 0.28 eV (22%) too high. In rev-vdW-DF2, 29 differences between them of over 0.2 eV (0.87 on average) were 58% off, and 86% had the right sign. So rev-vdW-DF2 missed our pass mark (0.2 eV and 25%, with differences under 50% off and 85% right in sign). RPBE met it. Trends between faces are barely tested. No measured case had a halogen, a precursor or a large ligand, or was on Mo or a silicide.", "In all 26 whole reactions that were checked against tabulated enthalpies (of metal halides, carbonyls and RuO₄), all four methods put the way from the gaseous precursor to the film too far uphill, by a mean 1.6 to 1.9 eV a molecule (47% to 57% of the mean size). Their spread doesn't show this error, and how it's shared among the steps is unknown.", "A random 162 steps were searched again on PET-MAD alone, about three times as hard and from another seed. In rev-vdW-DF2 its top was over 0.1 eV lower (about 14% of a typical barrier) in 24, and that much higher in 11. Only 10 of the lower ones were converged saddles that lead to the products, and those were at most 0.5 eV lower.", "As a test of the program alone, VASP made r²SCAN+rVV10 single points on the same structures for 1099 steps of smaller fragments without spin. Its barriers differed from our DFT code's by a mean 0.004 eV (0.6% of their mean size), and by at most 0.03."], "outcome": "The top is a saddle that was converged on DFT's forces, with a negative curvature along its mode. DFT relaxations from its two sides gave the structures before and after it. Those could stop at 0.05 eV/Å, so either may be a shelf and no true minimum.", "top_above_the_reactants_eV": {"rev-vdW-DF2": 0.67, "r²SCAN+rVV10": 0.73, "optB88-vdW": 0.62, "RPBE": 0.61, "range": "0.12 eV, 18% of their mean size (0.11 eV without RPBE)"}, "reaction_energy_eV": {"rev-vdW-DF2": -0.21, "r²SCAN+rVV10": -0.26, "optB88-vdW": -0.19, "RPBE": -0.16, "range": "0.10 eV, 49% of their mean size (0.07 eV without RPBE)", "signs": "agree"}, "rates": {"about": "By transition-state theory, at kT/h over the highest in free energy of the top and the two sides, with no tunnelling, diffusion or count of equivalent paths. Where two fragments meet, a constant is per site, and is to be multiplied by both coverages. The adsorbate's atoms vibrate harmonically on a rigid slab, with imaginary modes and those under 50 cm⁻¹ raised to that, which understates the entropy of what is loosely bound.", "°C": [200, 300, 400], "forward": {"rev-vdW-DF2_zero_point_change_to_the_top_eV": -0.02, "rev-vdW-DF2_prefactor_over_the_top_at_300_°C_per_s": "4.5e+12", "log10_rate_constant_per_s": {"rev-vdW-DF2": [5.7, 7.0, 7.8], "r²SCAN+rVV10": [5.1, 6.4, 7.4], "optB88-vdW": [6.2, 7.4, 8.2], "RPBE": [6.3, 7.4, 8.2], "range": [1.2, 1.0, 0.8], "range_without_RPBE": [1.1, 1.0, 0.8]}}, "backward": {"rev-vdW-DF2_zero_point_change_to_the_top_eV": -0.02, "rev-vdW-DF2_prefactor_over_the_top_at_300_°C_per_s": "6.4e+12", "log10_rate_constant_per_s": {"rev-vdW-DF2": [3.6, 5.3, 6.4], "r²SCAN+rVV10": [2.4, 4.3, 5.6], "optB88-vdW": [4.4, 5.9, 6.9], "RPBE": [4.8, 6.2, 7.2], "range": [2.4, 1.9, 1.6], "range_without_RPBE": [2.0, 1.6, 1.3]}}}, "in_rev-vdW-DF2": {"apart": {"Ni(CH3N(CH3)CH2C(CH3)O)*": "Ni to 4 Ni and 3 Si; C to 1 Si; O to 1 Si", "Ni*": "Ni to 4 Ni and 3 Si", "CH3N(CH3)CH2C(CH3)O*": "C to 1 Si; O to 1 Si; N to 1 Ni"}, "along_the_path": {"before": {"eV_against_the_top_on_the_structures_mesh": -0.66, "parting_Ni1–N11_Å": 2.08, "bonded": "Ni to 4 Ni and 3 Si; C to 1 Si; O to 1 Si"}, "top": {"eV_against_the_top_on_the_structures_mesh": 0.0, "parting_Ni1–N11_Å": 2.76, "bonded": "Ni to 4 Ni and 3 Si; C to 1 Si; O to 1 Si"}, "after": {"eV_against_the_top_on_the_structures_mesh": -0.06, "parting_Ni1–N11_Å": 3.02, "bonded": "Ni to 4 Ni and 3 Si; C to 1 Si; O to 1 Si; N to 1 Ni"}}, "at_the_top": {"bonds_to_the_slab_Å": {"Ni1–Si(s)": [2.15, 2.22, 2.3], "Ni1–Ni(s)": [2.45, 2.47, 2.59, 2.59], "C6–Si(s)": [2.04], "O7–Si(s)": [1.69]}, "own_bonds_Å": {"C2–C6": 1.52, "C6–O7": 1.43, "C6–C8": 1.54, "C8–N11": 1.49, "N11–C12": 1.48, "N11–C16": 1.49}, "bader_charge_e": -1.64, "bader_charges_e": {"Ni1": -0.38, "C2": 0.02, "C6": -0.02, "O7": -1.32, "C8": 0.3, "N11": -0.93, "C12": 0.3, "C16": 0.28}, "work_function_eV": {"clean": 5.01, "with_it": 4.09}, "d_band_centre_of_the_bonded_atoms_when_clean_eV": -2.02, "largest_move_of_a_slab_atom_Å": 0.66, "wavenumbers_cm-1": "33i 78 128 150 164 179 198 208 216 249 262 273 276 316 327 374 405 452 483 552 621 817 845 902 932 991 993 1025 1075 1078 1116 1138 1151 1218 1281 1331 1349 1382 1403 1408 1416 1419 1424 1433 1442 1450 2844 2870 2878 2893 2960 2965 2987 2995 3000 3027 3060", "structure_Å": "Ni1 0.00 0.00 0.33; C2 2.34 -2.89 2.82; H3 1.97 -3.52 3.64; H4 3.00 -3.51 2.18; H5 2.95 -2.07 3.23; C6 1.16 -2.34 2.01; O7 0.40 -3.45 1.52; C8 0.28 -1.50 2.96; H9 0.25 -2.00 3.95; H10 0.77 -0.52 3.10; N11 -1.12 -1.27 2.52; C12 -1.61 0.01 3.09; H13 -2.64 0.18 2.75; H14 -0.98 0.84 2.75; H15 -1.60 -0.04 4.20; C16 -2.00 -2.35 3.03; H17 -3.02 -2.17 2.69; H18 -1.97 -2.34 4.14; H19 -1.65 -3.32 2.67; Si(s) -1.16 -0.12 -1.66; Ni(s) 1.02 0.84 -1.76; Ni(s) 0.41 -1.79 -1.50; Si(s) 1.85 -1.23 0.45; Si(s) -0.04 2.13 0.09; Ni(s) -2.35 0.98 -0.14; Ni(s) -1.87 -1.57 0.10; Si(s) -0.41 -3.35 0.05"}}, "run_times": ["a search for a fragment's poses with the learned potential PET-MAD (99 atoms): 972 s on 16 vCPUs (AMD EPYC).", "a search for a step's saddles with the learned potential PET-MAD (99 atoms): 1,157 s on 16 vCPUs (AMD EPYC).", "rev-vdW-DF2 search for a saddle and its ends in our DFT code, with the learned potential PET-MAD choosing the steps (99 atoms): 751 s on 16 vCPUs (Intel Xeon).", "rev-vdW-DF2 relaxation of a slab in our DFT code (80 atoms): 40 s on 16 vCPUs (Intel Xeon).", "rev-vdW-DF2 single point on a slab in our DFT code, with a search for lower electronic states, 3 runs (80 to 99 atoms): 38 to 831 s each on 16 vCPUs (Intel Xeon).", "r²SCAN+rVV10 single point on a slab in our DFT code, with a search for lower electronic states, 2 runs (80 to 99 atoms): 195 to 477 s each on 16 vCPUs (AMD EPYC, Intel Xeon).", "optB88-vdW single point on a slab in our DFT code, with a search for lower electronic states, 2 runs (80 to 99 atoms): 35 to 99 s each on 16 vCPUs (AMD EPYC).", "RPBE single point on a slab in our DFT code, with a search for lower electronic states, 2 runs (80 to 99 atoms): 28 to 42 s each on 16 vCPUs (AMD EPYC).", "searches for saddles and their ends with a learned potential, and not DFT (99 atoms): 30 s on one shared H100.", "rev-vdW-DF2 force constants of an adsorbate by finite differences in our DFT code, 4 runs (99 atoms): 413 to 699 s each on 16 vCPUs (AMD EPYC, Intel Xeon)."]}